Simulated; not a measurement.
{"formula": "Sr2Cu2ZnO2Se2", "space_group": "I4/mmm", "property": "effective masses", "method": {"name": "r²SCAN without spin–orbit coupling or phonons, as the bare bands' conductivity masses, averaged over each edge's carriers at 300 K", "program": "The DFT code and BoltzTraP2 26.3.1", "known_error": "In our tests against HSE06 with spin–orbit coupling, r²SCAN's mean masses were 8% off for the electrons of 12 semiconductors and 13% off for the holes of nine, which were mostly too light."}, "notes": ["A carrier's mass is the harmonic mean over directions.", "The distance to the next band is the least at one k-point, among the states within 0.1 eV of the edge.", "The remaining notes are on the crystal's structure and ground state.", "r²SCAN binds monovalent Cu in oxides too weakly against divalent Cu and the metal, by about 0.1 eV for each Cu atom in our test against measurement. So it makes Cu₂O unstable against CuO and Cu, though the real one is stable.", "r²SCAN puts Cu's and Ag's filled d levels too high, so such a compound's gap is typically 0.6 to 1.1 eV too narrow, and can close."], "values": {"electron_mass_mₑ": 0.19, "electron_masses_by_direction_mₑ": {"in the ab plane": 0.2, "along c": 0.17}, "electron_density_of_states_mass_mₑ": 0.18, "effective_density_of_conduction_states_at_300_K_per_cm3": 2e+18, "conduction_bottom_at": "Γ", "distance_to_the_next_conduction_band_eV": 1.5, "hole_mass_mₑ": 1.1, "hole_masses_by_direction_mₑ": {"in the ab plane": 0.71, "along c": 33}, "hole_density_of_states_mass_mₑ": 3.3, "effective_density_of_valence_states_at_300_K_per_cm3": 1.5e+20, "valence_top_at": "Γ", "distance_to_the_next_valence_band_eV": 0.0}, "structure": {"cell": {"a": 4.051, "c": 18.444}, "sites": [["Sr", "4e", 0, 0, 0.4121], ["Cu", "4d", 0, 0.5, 0.25], ["Zn", "2a", 0, 0, 0], ["O", "4c", 0, 0.5, 0], ["Se", "4e", 0, 0, 0.1699]], "relaxed_in": "r²SCAN", "starting_structure": "a calculated one from the Alexandria database"}, "ground_state": {"method": "r²SCAN", "program": "dft", "energy_above_hull_meV_per_atom": 20, "magnetic_order": "none"}, "notes_on_the_results": {"notes": ["Two bands meet at the valence top."]}, "run_times": {"this_property": ["r²SCAN single point with band energies, 2 runs (9 atoms, 64 k-points): 16 s (bands at 48 k-points) and 16 s (bands at 127 k-points) on 4 vCPUs (AMD EPYC).", "r²SCAN single point with band energies, 4 runs (9 atoms, 64 k-points): from 9 s (bands at 179 k-points) to 21 s (bands at 320 k-points) on 16 vCPUs (AMD EPYC), summing to 52 s.", "BoltzTraP2, band interpolation and Boltzmann transport (9 atoms, 3 bands, 573 irreducible k-points): 19 s on 4 vCPUs (AMD EPYC).", "Together these used 17 vCPU-minutes."]}}